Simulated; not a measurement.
{"formula": "Sr2YAlTe5", "space_group": "Cmc2_1", "property": "point defect", "of": {"defect": "Al vacancy"}, "method": {"name": "HSE06 supercell at one k-point, with the atoms held where r²SCAN+rVV10 left them after a search in PBEsol, and corrected for its size", "program": "VASP 6.6.1, with our DFT code for the band gap and the permittivities, and pydefect 0.10.1 for the correction"}, "notes": ["Charges from +3 to −3 were calculated, in a supercell of 54 atoms whose images lie 11.9 Å apart. There, at one mean-value k-point, away from Γ, VASP relaxed 37 defect structures with PBEsol, and then, with r²SCAN+rVV10, the best at each charge that the defect held. A relaxation stops, often at its first step in the second functional, once it is predicted to gain under 4 meV more in the first or 8 meV in the second, and that gain is counted. One that runs out of steps may have up to 50 meV left. The size correction (after Kumagai and Oba) uses a static permittivity of 13.4 to 14.5 by axis.", "The remaining notes are on the crystal's structure and ground state.", "The gap in r²SCAN+rVV10 is typically 20 to 30% too narrow, by our tests.", "With spin–orbit coupling a gap in r²SCAN+rVV10 is usually too narrow, so it needn't be nearer the real one than the gap without."], "caution": "Some of these results are doubtful; see the notes after them.", "values": {"host_band_gap_eV": 1.76, "stable_charges": [2, 1, -1, -3], "further_charges_may_be_stable": true, "transition_levels": [{"charges": "+2/+1", "above_valence_band_eV": 0.01, "below_conduction_band_eV": 1.75}, {"charges": "+1/-1", "above_valence_band_eV": 0.62, "below_conduction_band_eV": 1.14}, {"charges": "-1/-3", "above_valence_band_eV": 1.21, "below_conduction_band_eV": 0.56}]}, "structure": {"cell": {"a": 4.361, "b": 19.802, "c": 13.788}, "sites": [["Sr", "4a", 0, 0.1196, 0], ["Sr", "4a", 0, 0.1237, 0.3566], ["Y", "4a", 0, 0.2044, 0.6563], ["Al", "4a", 0, 0.4393, 0.255], ["Te", "4a", 0, 0.0429, 0.6451], ["Te", "4a", 0, 0.2945, 0.0046], ["Te", "4a", 0, 0.3124, 0.3172], ["Te", "4a", 0, 0.3554, 0.6767], ["Te", "4a", 0, 0.5014, 0.4177]], "relaxed_in": "r²SCAN+rVV10", "starting_structure": "a calculated one from the Alexandria database"}, "ground_state": {"method": "r²SCAN+rVV10", "program": "our DFT code", "energy_above_hull_meV_per_atom": 9, "magnetic_order": "none"}, "notes_on_the_results": {"notes": ["VASP then ran HSE06 on six of the defect's structures and on the perfect cell, with the atoms held. Those are the states that were stable in r²SCAN or might become so, and the hybrid hasn't tested any other charge. The valence-band top is the perfect cell's highest level, moved by r²SCAN's step from its k-point to the true top, and the gap of 1.8 eV is HSE06's by our DFT code. These values leave out spin–orbit coupling, which narrows the ground state's gap by 0.24 eV.", "As the Fermi level rises through the gap, the defect's charge goes from +2 to +1, then −1, then −3. (+2/+1) lies 0.01 eV above the valence-band top and 1.75 eV below the conduction-band bottom. (+1/−1) lies 0.62 eV above the valence-band top and 1.14 eV below the conduction-band bottom. It takes more than one electron at once (negative U), and there the charge 0 lies 0.35 eV higher. (−1/−3) lies 1.21 eV above the valence-band top and 0.56 eV below the conduction-band bottom. It takes more than one electron at once, but there the charge −2 lies 0.05 eV higher, so near that a negative U isn't shown.", "Counting from the valence-band top, the study from r²SCAN+rVV10's energies, in the same gap, has (+2/+1) at 0.12 eV; (+1/−1) at 0.52 eV; (−1/−2) at 1.13 eV; (−2/−3) at 1.22 eV.", "At a charge of −3, its 4 nearest Te (at first 2.56 to 2.68 Å away) move about 0.05 Å outwards. At a charge of −1, its 4 nearest Te (at first 2.56 to 2.68 Å away) move by up to 0.1 Å outwards and 0.5 Å inwards, and two Te have formed a bond of 2.83 Å. At a charge of +1, one Te atom nearby moves 2.6 Å, into the empty site, and then has 4 Te at 2.88 to 3.37 Å. At a charge of +2, with one unpaired electron and 80% of the atoms' spin on three Te, one Te atom nearby moves 2.4 Å, into the empty site, and then has 4 Te at 2.87 to 3.40 Å.", "At a charge of −1 or above, the vacancy's holes can bond the anions around it in many ways. So further starting structures brought those anions together, or moved one towards the empty site. The most promising new structures, if any, were also relaxed in r²SCAN+rVV10, and count where it finds them clearly lower. A still lower one isn't ruled out. That near the valence-band top, and at so high a charge, (+2/+1) may not lie in the gap at all, given the error of the correction for the cell's size.", "At a charge of +1 and +2 it has in effect become Te on Al's site beside a vacancy of Te. No barrier to that change was calculated, so a plain vacancy may persist, with other levels. Only the nearest neighbours are listed, so longer bonds may be left out."], "on_the_method": {"known_error": "This sort of defect wasn't checked systematically, but donors' levels deeper than 0.1 eV were 0.3 eV from measured ones on average, and anion vacancies' 0.5 eV."}}, "run_times": {"this_property": ["Our DFT code, r²SCAN single point, 2 runs (18 atoms): 27 s (20 k-points) and 69 s (80 k-points) on 4 vCPUs (AMD EPYC).", "Our DFT code, r²SCAN single point with band energies (18 atoms, 20 k-points, bands at 54 k-points): 29 s on 16 vCPUs (AMD EPYC).", "Our DFT code, r²SCAN single point with band energies, 3 runs (18 atoms): from 31 s (20 k-points, bands at 10 k-points) to 64 s (60 k-points, bands at 4 k-points) on 4 vCPUs, summing to 2.1 min.", "Our DFT code, HSE06 single point (18 atoms, 24 k-points): 4.6 min on 32 vCPUs (Intel Xeon).", "Our DFT code, r²SCAN DFPT Γ-point phonons, permittivity and Born charges with their ground state (18 atoms, 24 k-points, 162-point k-mesh for the density and further k-points of its own for the field's response): 4.7 min on 16 vCPUs (Intel Xeon).", "pydefect, finite-size charge corrections, 45 runs: 1 to 4 s each on 4 vCPUs (AMD EPYC), summing to 1.8 min.", "Its runs, timed or not, include those on the perfect crystal, and the semilocal search for the defect's structures."]}}